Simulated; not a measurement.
{"formula": "Ta5Ru6Sn", "space_group": "P2/m", "property": "orbital make-up of the electronic states", "method": {"name": "r²SCAN, with Löwdin's projections of the states", "program": "our DFT code", "known_error": "In our tests on 61 crystals, our DFT code and VASP agreed within 0.05 eV on a centre and 1 point on a share nine times in ten, but another choice of orbitals often changes a share by 10 to 60% of itself, and typically moves a centre by 0.1 eV, or by 0.3 for an early metal's d and 0.7 for a metal's p."}, "notes": ["Our DFT code projects the states on free atoms' orbitals, made orthogonal by Löwdin's method, and our own script averages over energy, so counts and shares are approximate.", "A shell's centre is the mean energy of the middle 80% of its filled states, over all its element's atoms, and its marks are the means around their 10% and 90% points. Its count includes its share of the bonds, so a formally empty shell has one too.", "Energies are from the Fermi level, and states are counted down to −12 eV, or −17 for Ta 5d, Sn 5s and Sn 5p. A shell may have gaps between its marks, so its centre is a mean and needn't be a level. Weight in a distant band can pull a mark far out, and the centre too.", "Densities of states are of both spins, and are converged to about 5%, except beside narrow peaks and in dips. Those at the Fermi level are averaged over about 0.1 eV, so beside a steep edge they take in its tail.", "The rest of the states lies in shells that aren't named, such as most elements' outer s, or in no orbital, as between the atoms. Most metals' empty p shells aren't projected on, so their neighbours' counts and shares take in part of that weight.", "These states are calculated without spin–orbit coupling, which would split Sn 5p and Ta 5d."], "structure": {"cell": {"a": 4.53, "b": 6.099, "c": 7.065, "beta": 103.75}, "sites": [["Ta", "1a", 0, 0, 0], ["Ta", "2m", 0.3538, 0, 0.6574], ["Ta", "2n", 0.3529, 0.5, 0.6585], ["Ru", "2j", 0.5, 0.2453, 0], ["Ru", "4o", 0.13, 0.2477, 0.3216], ["Sn", "1b", 0, 0.5, 0]], "relaxed_in": "r²SCAN", "starting_structure": "a calculated one from the Alexandria database"}, "values": {"filled_shells": {"Ta 5d": {"electrons_per_atom": 3.8, "centre_eV": -3.23, "lower_mark_eV": -5.3, "upper_mark_eV": -0.7}, "Ru 4d": {"electrons_per_atom": 7.4, "centre_eV": -3.11, "lower_mark_eV": -5.1, "upper_mark_eV": -1.2}, "Sn 5s": {"electrons_per_atom": 1.2, "centre_eV": -9.2, "lower_mark_eV": -10.2, "upper_mark_eV": -3.5}, "Sn 5p": {"electrons_per_atom": 2.8, "centre_eV": -4.56, "lower_mark_eV": -6.6, "upper_mark_eV": -1.3}}, "states_at_the_fermi_level_per_eV_per_atom": 0.54, "mean_states_per_eV_per_atom_in_ranges_from_the_fermi_level": {"−1.5 to 0 eV": 0.57, "−0.3 to 0 eV": 0.65, "0 to 0.3 eV": 0.47, "0 to 1.5 eV": 0.88}, "shares_at_the_fermi_level_percent": {"Ta 5d": 49, "Ru 4d": 39, "Sn 5p": 2, "the rest": 9}, "states_at_the_fermi_level_per_eV_per_atom_of_its_element": {"Ta 5d": 0.64, "Ru 4d": 0.42, "Sn 5s": 0.014, "Sn 5p": 0.15}}, "ground_state": {"method": "r²SCAN", "program": "our DFT code", "energy_above_hull_meV_per_atom": 42, "magnetic_order": "none"}, "notes_on_the_results": {"notes": ["Within 1.5 eV of the Fermi level the density of states, per eV and atom and averaged over about 0.1 eV, is highest (1.27) at +1.25 eV. Within 1.5 eV of the Fermi level it is lowest (0.32) at −0.75 eV."]}, "run_times": {"this_property": ["Our DFT code, r²SCAN single point with density of states (12 atoms, 240 k-points, 1,650-point k-mesh for the density of states): 59 s on 16 vCPUs (AMD EPYC)."]}}